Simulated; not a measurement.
{"formula": "Ba3Ga2Ge4O14", "space_group": "P321", "property": "relaxed structure and formation energy", "method": {"name": "r²SCAN", "program": "dft", "known_error": "On oxides and halides in our tests, it missed measured formation enthalpies by 0.07 eV per atom and volumes by 1% on average. Its competing phases and elements may have used any of our builds. Put on one zero, their energies agreed within 0.13 meV per atom in nine of ten, but about one magnetic run in fifty ended in another state."}, "notes": ["A learned potential took the relaxation's first steps, and DFT finished it. No distortion of lower symmetry was looked for, except any that an order of spins or orbitals brings, so the crystal may be unstable against one.", "The hull is built from a list of measured and predicted phases of these elements, in the same method. Most of those were relaxed by a learned potential and then loosely by DFT, which in a few left the potential's cell as it was.", "A label such as Ge1 counts that element's sites, in the structure's order.", "The formation energy is relative to bcc Ba, α-Ga, diamond Ge and O₂ molecules.", "Our list of phases has no other structure of this formula, so none was compared.", "The gap in r²SCAN is typically 20 to 30% too narrow, by our tests."], "structure": {"cell": {"a": 8.617, "c": 5.009}, "sites": [["Ba", "3e", 0.4278, 0, 0], ["Ga", "2d", "1/3", "2/3", 0.5015], ["Ge", "1a", 0, 0, 0], ["Ge", "3f", 0.7559, 0, 0.5], ["O", "2d", "1/3", "2/3", 0.8537], ["O", "6g", 0.0975, 0.2042, 0.7706], ["O", "6g", 0.1649, 0.7177, 0.3532]], "relaxed_in": "r²SCAN", "before_relaxation": {"source": "a calculated one from the Open Quantum Materials Database", "space_group": "P321", "cell": {"a": 8.521, "c": 5.122}, "sites": [["Ba", "3e", 0.4316, 0, 0], ["Ga", "2d", "1/3", "2/3", 0.501], ["Ge", "1a", 0, 0, 0], ["Ge", "3f", 0.7581, 0, 0.5], ["O", "2d", "1/3", "2/3", 0.8459], ["O", "6g", 0.0953, 0.2072, 0.7697], ["O", "6g", 0.165, 0.7188, 0.3463]]}}, "values": {"formation_energy_eV_per_atom": -2.324, "energy_above_hull_meV_per_atom": 14, "cohesive_energy_eV_per_atom": 5.24, "band_gap_eV": 3.18, "gap_is_direct": false, "least_direct_gap_eV": 3.27, "density_g_per_cm3": 5.5, "volume_Å3_per_atom": 14.0, "magnetic_order": "none", "dimensions_of_bonding": 3, "is_polar": false, "nearest_neighbours_Å": {"Ga–O": 1.76, "Ge–O": 1.77, "Ba–O": 2.67}, "neighbours": {"Ba": "8 O at 2.67 to 2.94 Å", "Ga": "4 O (1 at 1.76 and 3 at 1.87 Å) [GaO₄ tetrahedron, angles 105 to 113°]", "Ge1": "6 O at 1.91 Å [GeO₆ octahedron, angles 88 to 94°]", "Ge2": "4 O at 1.77 Å [GeO₄ tetrahedron, angles 105 to 126°]", "O1": "1 Ga at 1.76 Å and 3 Ba at 2.67 Å", "O2": "2 Ge at 1.77 and 1.91 Å (126° apart) and 1 Ba at 2.71 Å", "O3": "1 Ge at 1.77 Å, 1 Ga at 1.87 Å (Ge–O–Ga 132°) and 2 Ba at 2.80 and 2.94 Å"}, "shortest_distances_of_other_pairs_Å": {"Ge–Ge": 3.27, "Ga–Ge": 3.32, "Ba–Ga": 3.58, "Ba–Ge": 3.69}, "lowest_mixture_of_other_formulas": [{"formula": "BaGa2Ge2O8", "space_group": "P2_1/c", "share_of_atoms": 0.565, "formation_energy_eV_per_atom": -2.213, "structure_is_from": "the Materials Project"}, {"formula": "BaGeO3", "space_group": "C2/c", "share_of_atoms": 0.435, "formation_energy_eV_per_atom": -2.502, "structure_is_from": "OQMD"}], "energy_above_that_mixture_meV_per_atom": 14}, "measured": ["Measured: volume 14.34 Å³/atom (diffraction)."], "notes_on_the_results": {"notes": ["Through its 8 O, Ba shares edges with 4 Ba, 2 Ga and 1 Ge, and corners with 2 Ga and 6 Ge. Through its 4 O, Ga shares edges with 3 Ba, and corners with 3 Ba and 3 Ge. Through its 6 O, Ge1 shares edges with 3 Ba, and corners with 6 Ge (Ge–O–Ge 126°). Through its 4 O, Ge2 shares corners with 6 Ba, 2 Ga and 2 Ge (Ge–O–Ge 126°).", "The relaxed crystal is itself among the listed phases, one from the Materials Project, and the Materials Project or the COD lists a sample in its space group.", "No moments survive from a start with parallel spins.", "The band gap is indirect, from a point near k = (0, 0, 0.37) to Γ. The least direct gap lies at Γ. Here k is in the reciprocal axes of the conventional cell."]}, "run_times": {"relaxation_and_ground_state": ["The learned potential PET-MAD, first guess at the structure, which DFT may not use (23 atoms): 13 s on 4 vCPUs (AMD EPYC).", "r²SCAN single point (23 atoms, 36 k-points, spin-polarised): 35 s on 4 vCPUs (AMD EPYC).", "r²SCAN single point (23 atoms, 180 k-points): 17 s on 16 vCPUs (AMD EPYC).", "r²SCAN relaxation (23 atoms, 36 k-points, 4 steps): 10 s on 16 vCPUs (AMD EPYC).", "r²SCAN single point with band energies (23 atoms, 36 k-points, bands at 58 k-points): 20 s on 16 vCPUs (AMD EPYC).", "r²SCAN single point with band energies (23 atoms, 36 k-points, bands at 13 k-points): 15 s on 4 vCPUs (AMD EPYC).", "Together these used 17 vCPU-minutes."]}}